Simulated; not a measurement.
{"formula": "Mn0.5Zr0.5Pt3", "space_group": "Pm-3m", "property": "random alloy", "of": {"alloy": "Mn1-xZrxPt3", "x": 0.5}, "method": {"name": "r²SCAN on a special quasirandom cell of 64 atoms, at 0 K and without the entropy of mixing", "program": "The DFT code, and icet 4.0 for the arrangement", "known_error": "We have no test on such alloys, and in our tests on eight alloys of two metals, the mixing energy missed the measured or fitted one by 17 meV per atom on average, and by 48 in Cu–Au."}, "notes": ["In our tests on metals, r²SCAN made strong magnets' moments 14% too large on average, and gave moments to many that have no magnetic order, which can also shift a mixing energy.", "The distances are means over each shared site's 12 nearest atoms."], "caution": "Some of these results are doubtful; see the notes after them.", "structure": {"cell": {"a": 3.971}, "sites": [[{"Mn": 0.5, "Zr": 0.5}, "1a", 0, 0, 0], ["Pt", "3c", 0, 0.5, 0.5]], "relaxed_in": "r²SCAN", "starting_structure": "one between the relaxed MnPt3 and ZrPt3, both begun in the structure of MnPt3, which is a measured one from the Crystallography Open Database"}, "values": {"mixing_energy_meV_per_atom": -11.9, "interaction_parameter_eV_per_shared_site": -0.19, "formation_energy_eV_per_atom": -0.822, "net_spin_moment_μB_per_atom": 0.61, "mean_sizes_of_spin_moments_in_atomic_spheres_μB": {"Mn": 4.2, "Pt": 0.12}, "density_g_per_cm3": 17.46, "volume_Å3_per_atom": 15.65, "volume_above_vegards_law_percent": 0.4, "mean_nearest_neighbour_distances_Å": {"Mn–Pt": 2.8, "Zr–Pt": 2.82}}, "ground_state": {"method": "r²SCAN", "program": "dft", "energy_above_hull_meV_per_atom": 0}, "notes_on_the_results": {"notes": ["Among measured and predicted phases the hull is of ZrMnPt6 (P4/mmm), and lies 17 meV per atom below the end members in this structure, from which the mixing energy is taken.", "The mixing energy takes the end members on the cell's own k-points, and would be −11.8 meV per atom with them on their usual meshes. In our tests on small cells of metals, the k-points left errors of up to 4 meV per atom in the mixing energy.", "The cell's spins were started in the ferromagnetic order that was found for MnPt3. No other start was tried, so a lower state may exist, and a real alloy's spins may be disordered. The mixing energy is taken from each end member's own lowest state, which for ZrPt3 has no moments.", "The structure is the supercell's average, in MnPt3's symmetry, and the atoms lie up to 0.03 Å from its sites. A learned potential took the relaxation's first steps, and DFT finished it.", "The formation energy is relative to antiferromagnetic δ-Mn (lower in r²SCAN than its usual form), ω-Zr (lower in r²SCAN than its usual form) and fcc Pt.", "Another structure of this formula, one from Alexandria in space group P4/mmm, lies 5 meV per atom below the crystal, which counts as a tie, and has nearly the same volume."]}, "run_times": {"this_property": ["r²SCAN single point, 15 runs: from 4 s (4 atoms, 686 k-points, spin-polarised, light settings) to 65 s (8 atoms, 1,728 k-points, spin-polarised) on 4 vCPUs, summing to 3.2 min.", "r²SCAN single point (64 atoms, 5×5×5 k-mesh, spin-polarised): 8.8 min on 32 vCPUs (AMD EPYC).", "r²SCAN relaxation, 3 runs (4 atoms): from 4 s (686 k-points, spin-polarised, 4 steps) to 14 s (3,456 k-points, 5 steps) on 4 vCPUs (AMD EPYC), summing to 26 s.", "r²SCAN relaxation, 3 runs (spin-polarised): from 6 s (4 atoms, 3,456 k-points, 4 steps) to 9.1 min (64 atoms, 48 k-points, 4 steps) on 16 vCPUs (AMD EPYC), summing to 9.6 min.", "r²SCAN single point with band energies, 2 runs (4 atoms, bands at 140 k-points): 17 s (3,456 k-points, spin-polarised) and 17 s (686 k-points) on 4 vCPUs.", "r²SCAN single point with density of states (4 atoms, 2,916 k-points, spin-polarised): 9 s on 4 vCPUs (Intel Xeon 6975P-C).", "r²SCAN+SOC single point with density of states (4 atoms, 2,916 k-points): 4.8 min on 4 vCPUs (Intel Xeon 6975P-C).", "The learned potential PET-MAD, first guess at the structure, which DFT may not use (4 atoms): 8 s on 4 vCPUs (AMD EPYC).", "The learned potential PET-OMat, relaxations of the shaken end members, with the choice of their supercell (64 atoms): 26 s on 4 vCPUs (AMD EPYC).", "icet and the learned potential PET-OMat, search for a special quasirandom structure, and its relaxation to start DFT from (64 atoms): 32 s on 4 vCPUs (AMD EPYC).", "Together these used 7.9 vCPU-hours.", "Of these, the runs added for a random alloy's supercell (methods run: r²SCAN, a learned potential) used 7.6 vCPU-hours.", "A calculation may also rest on runs that weren't added for it.", "Its runs, timed or not, include those on its pure end members."]}}